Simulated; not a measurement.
{"formula": "CsCeIn2I6", "space_group": "R3", "property": "a calculation that gave no result", "of": {"calculation": "a fit to the energies of spin orders", "settings": {"transition": "Curie"}}, "method": {"name": "a fit to the energies of spin orders, for the crystal as relaxed in r²SCAN+U (U = 1 eV on Ce)", "program": "The DFT code for the ground state"}, "notes": ["The remaining notes are on the crystal's structure and ground state.", "The ground state leaves out spin–orbit coupling, which may narrow its gap.", "In our tests on UO₂, CeO₂ and CeF₃, the gap in r²SCAN+U was about 1 to 3 eV too narrow (against the measured gaps in Chen and Kaltsoyannis, J. Phys. Chem. C 126, 11426, 2022; Lukens et al., Chemical Science, 2023; and Itoh et al., Journal of Luminescence, 2009).", "r²SCAN+U can choose the wrong magnetic order, or give one to a crystal that really has none."], "caution": "The crystal's structure or ground state is in some doubt; see the notes after the results.", "structure": {"cell": {"a": 8.74, "c": 23.256}, "sites": [["Cs", "3a", 0, 0, 0], ["Ce", "3a", 0, 0, 0.4814], ["In", "3a", 0, 0, 0.2896], ["In", "3a", 0, 0, 0.8059], ["I", "9b", 0.0128, 0.3088, 0.5546], ["I", "9b", 0.027, 0.6088, 0.0608]], "relaxed_in": "r²SCAN+U (U = 1 eV on Ce)", "starting_structure": "a calculated one from the Alexandria database"}, "ground_state": {"method": "r²SCAN+U", "program": "dft", "energy_above_hull_meV_per_atom": 39, "magnetic_order": "ferromagnetic", "kind_of_order_is_decided_in_this_method": false}, "notes_on_the_results": {"notes": ["The calculation in r²SCAN+U (U = 1 eV on Ce) gave no ordering temperature. The couplings were to be fitted to the energies of collinear orders. 10 runs were made, in cells of up to 40 atoms, of which 4 are left out, for moments that changed their sizes or directions. The k-meshes have 6 to 16 points. That leaves too few to fix the couplings, so there are no values. Spins that turn over or change size with their order don't follow a Heisenberg model.", "The remaining notes are on the crystal's structure and ground state.", "The magnetic order is undecided, since the lowest states are too close to rank with confidence. The spins lie 8.7 Å or more apart and hardly couple, so they would be paramagnetic at all but the lowest temperatures."]}, "run_times": {"this_calculation": ["r²SCAN+U single point, 10 runs (spin-polarised): from 66 s (20 atoms, 16 k-points) to 30 min (40 atoms, 6 k-points) on 16 vCPUs, summing to 89 min."]}}